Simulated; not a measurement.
{"material": "amorphous SiO₂/largely crystalline HfO₂ with an oxide layer of 75% Nb and 25% Ca", "family": "dipole layers between amorphous silica and largely crystalline hafnia", "design": {"dopant": "Ca", "codopant": "Nb", "share": 75}, "added_cations_1e14_per_cm2": {"Ca": 1.81, "Nb": 5.44}, "method": "Learned potentials made this structure. NEP89 quenched the two films, and PET-MAD relaxed them, and then, with every mass set to 25 u, melted the middle of the stack at 5000 K, held it at 3200 K for 4.5 ps, cooled it to 1400 K in 9 ps and then to 100 K, and relaxed it. r²SCAN at 500 eV (PAW, Γ point, dipole correction) then relaxed it for up to 12 steps, towards 0.12 eV/Å. Atoms tagged 0 stayed where the potentials put them, and those tagged 2 moved as one body. The undoped stacks' and crystalline oxides' values were calculated beforehand in the DFT code, with the same PAW files. A threshold shift is the vacuum step of a blank, which is the same stack with a layer of HfO₂, less this stack's.", "check_against_measurements": "This method missed its check: for six elements, differences between mean shifts were 0.32 V off, where 0.25 was allowed and predicting no change gives 0.44. That supports a large change's direction, and not its size. The other quantities are unchecked. No measured shift was compared for Ca. No measured shift was compared for Nb.", "limits": "There is no silicon channel, gate metal or fixed charge, and the layer was put at the interface by hand. The potentials have no explicit long-range electrostatics. PET-MAD's energies favour large dipoles more than r²SCAN's do, so it probably exaggerates differences between layers. The slab's free faces can set its gap. The melt's height is fixed by an assumed volume for each oxide, which the added thickness mostly repeats.", "note": "This is one small glass. Its step scatters from glass to glass by 0.6 to 1.2 V, depending on the layer, so only the mean of many is a prediction. A state's shares are as the DFT code divides it among the atoms, and another division would give other shares.", "zero_of_the_shifts": "The blank only adds HfO₂ to HfO₂, which should shift nothing, yet its vacuum step lies 0.26 ± 0.05 V from that of the stack with no layer, for an unknown cause. So the zero of these shifts is unsure by about that much, and those from the blank were mostly more negative than the measured ones.", "threshold_shift_of_all_cells_V": {"mean": -0.289, "standard_error": 0.073, "cells": 126, "mean_from_the_stack_with_no_layer": -0.029}, "r2SCAN": {"vacuum_step_hafnia_less_silica_eV": -1.749, "slab_gap_eV": 3.068, "highest_filled_state_shares": {"O": 0.94, "Si": 0.05, "Hf": 0.0, "Nb": 0.0, "Ca": 0.01}, "lowest_empty_state_shares": {"O": 0.31, "Si": 0.01, "Hf": 0.03, "Nb": 0.65, "Ca": 0.0}, "threshold_shift_V": 0.059, "largest_force_left_eV_per_angstrom": 1.112, "dopants": {"Ca": {"effective_coordination_number": 5.34, "oxygen_bond_angstrom": 2.386, "share_of_its_oxygens_on_Si": 0.67, "share_of_its_oxygens_on_Hf": 0.17}, "Nb": {"effective_coordination_number": 4.47, "oxygen_bond_angstrom": 1.897, "share_of_its_oxygens_on_Si": 0.33, "share_of_its_oxygens_on_Hf": 0.38}}, "Si_O_Si_bridges": 43, "oxygens_on_one_Si": 10, "O_O_bonds": 0}, "structure_from_the_learned_potentials": {"cell_angstrom": [10.5, 10.5, 29.0], "elements": "O O O O O O O O O Si O O Si Si O Si Si Si O O O O O O O Si O O O O O Si O O O O O O O O O O Si Si Si O Si O O O Si O O O Si Si O O Si Si Si O Si O Si Si O O Si O Si Si O Hf O O O O O O O Hf Hf O O O Hf Hf O Hf O O O Hf Hf O Hf O O O Hf O O O O O O Hf O O O O Hf O O Hf O Hf Hf O O O O Hf O Hf O O O O O Hf O Hf Hf O Hf Hf O Hf O Hf O O O O Nb O O O Nb O O O O O O O O O O Nb Nb Nb O Ca Ca O Nb", "tags": "1001000100101011101011011101100011011110001100100000001011101111101100002221211212211121211222111111121212112122211111221221121112222212212221221111111111111111111111111", "positions_angstrom": [[2.699, 2.591, 9.795], [7.977, 2.748, 6.723], [0.426, 9.484, 7.305], [9.116, 1.525, 11.34], [2.584, 2.646, 5.595], [4.185, 0.449, 6.056], [9.515, 9.741, 5.118], [1.785, 5.671, 9.855], [2.039, 4.202, 7.621], [7.746, 1.691, 7.918], [7.448, 9.56, 13.508], [6.371, 1.012, 7.461], [2.222, 1.136, 9.319], [0.568, 9.525, 5.678], [5.209, 0.243, 13.499], [5.293, 4.966, 9.505], [2.154, 5.492, 11.444], [9.56, 9.828, 8.093], [5.49, 10.345, 10.645], [1.297, 8.131, 5.181], [8.598, 6.022, 10.001], [3.167, 10.376, 9.621], [8.597, 4.931, 5.481], [5.292, 8.056, 12.423], [7.501, 2.193, 9.416], [3.726, 3.01, 10.943], [0.085, 3.268, 6.093], [7.724, 8.17, 11.446], [5.421, 5.978, 10.786], [8.351, 9.051, 7.337], [9.152, 0.88, 7.923], [5.559, 10.349, 6.714], [4.003, 1.73, 11.835], [10.164, 7.251, 11.373], [2.138, 6.81, 7.357], [0.751, 1.051, 9.989], [9.501, 9.265, 9.635], [8.019, 3.917, 11.373], [3.08, 4.22, 11.78], [9.245, 4.48, 8.065], [2.243, 1.184, 7.747], [7.773, 6.522, 7.432], [9.272, 8.557, 11.076], [9.052, 9.892, 13.744], [9.147, 3.828, 6.557], [1.614, 5.299, 5.298], [5.327, 0.789, 12.032], [8.038, 7.598, 5.096], [1.598, 0.23, 5.345], [6.657, 4.666, 8.692], [1.607, 3.85, 6.103], [4.051, 5.562, 8.615], [10.165, 6.702, 6.461], [6.602, 9.758, 5.574], [7.771, 2.375, 10.996], [1.216, 6.734, 6.022], [0.031, 3.647, 10.822], [3.046, 6.813, 11.888], [4.591, 9.601, 9.493], [2.69, 1.112, 6.178], [4.519, 7.232, 11.279], [9.842, 9.532, 12.333], [6.844, 8.218, 12.819], [4.253, 8.108, 9.972], [0.122, 2.044, 11.13], [8.066, 5.465, 8.613], [5.027, 3.518, 10.159], [6.629, 1.769, 11.939], [8.619, 6.443, 6.059], [5.19, 9.317, 7.946], [2.451, 5.576, 8.369], [8.099, 9.102, 5.725], [5.754, 3.928, 22.087], [4.285, 7.428, 23.474], [2.989, 2.181, 23.85], [3.396, 5.351, 16.214], [5.431, 9.178, 23.9], [7.062, 5.715, 20.201], [7.008, 9.087, 16.437], [8.284, 3.929, 21.897], [8.811, 5.402, 13.24], [6.871, 5.678, 22.378], [1.62, 2.181, 22.375], [9.937, 0.47, 18.225], [2.045, 7.739, 18.035], [9.7, 9.084, 19.939], [1.622, 9.18, 22.372], [8.599, 7.324, 19.846], [0.182, 2.178, 23.901], [3.379, 0.403, 19.74], [9.699, 2.249, 20.045], [2.99, 9.182, 23.847], [2.988, 5.684, 23.848], [4.284, 0.428, 23.477], [8.555, 3.96, 19.78], [2.203, 7.688, 15.052], [4.573, 3.848, 15.517], [1.625, 0.209, 14.825], [4.697, 4.342, 18.614], [2.415, 5.721, 20.161], [6.136, 5.646, 18.209], [3.035, 7.43, 21.89], [4.464, 9.184, 20.041], [5.429, 5.677, 23.9], [5.535, 2.44, 16.476], [8.239, 5.681, 23.854], [4.837, 7.269, 18.479], [0.679, 2.11, 18.627], [0.504, 3.93, 22.088], [7.153, 9.187, 20.177], [0.505, 7.43, 22.087], [0.183, 9.18, 23.9], [9.535, 7.429, 23.48], [1.873, 2.127, 20.284], [6.058, 5.356, 16.175], [5.896, 2.16, 18.487], [7.459, 7.356, 18.164], [0.631, 9.348, 18.537], [4.283, 3.927, 23.478], [8.285, 0.429, 21.895], [7.194, 0.528, 18.296], [8.241, 2.181, 23.855], [8.286, 7.428, 21.896], [3.102, 3.844, 19.7], [7.156, 2.175, 20.249], [6.872, 2.18, 22.38], [1.895, 9.14, 20.201], [4.396, 2.156, 19.875], [4.757, 0.296, 18.176], [3.034, 0.43, 21.891], [5.756, 0.43, 22.088], [9.537, 0.428, 23.478], [0.506, 0.429, 22.084], [1.62, 5.681, 22.374], [3.231, 7.548, 19.757], [5.431, 2.178, 23.904], [6.872, 9.179, 22.377], [8.534, 0.48, 19.774], [5.758, 7.428, 22.087], [9.534, 3.929, 23.481], [8.24, 9.182, 23.853], [5.975, 9.197, 18.52], [3.032, 3.93, 21.893], [0.182, 5.68, 23.902], [7.221, 3.871, 18.282], [1.936, 0.441, 18.296], [7.226, 5.23, 14.516], [0.524, 5.658, 16.044], [8.516, 6.037, 16.006], [8.209, 3.672, 15.222], [9.747, 4.216, 16.157], [9.883, 8.175, 17.403], [5.758, 4.257, 13.922], [9.078, 0.776, 14.463], [1.98, 3.527, 18.127], [0.374, 2.926, 15.475], [7.025, 7.095, 14.001], [9.748, 3.578, 17.885], [0.889, 5.479, 12.437], [1.011, 1.879, 12.48], [9.634, 5.679, 19.731], [8.468, 7.947, 16.238], [1.517, 1.85, 14.303], [9.514, 5.191, 11.512], [3.118, 2.771, 14.672], [6.711, 0.763, 15.022], [0.878, 7.737, 13.247], [9.503, 8.578, 14.706], [2.085, 6.601, 16.421]]}, "structure_after_r2SCAN": {"cell_angstrom": [10.5, 10.5, 29.0], "elements": "O O O O O O O O O Si O O Si Si O Si Si Si O O O O O O O Si O O O O O Si O O O O O O O O O O Si Si Si O Si O O O Si O O O Si Si O O Si Si Si O Si O Si Si O O Si O Si Si O Hf O O O O O O O Hf Hf O O O Hf Hf O Hf O O O Hf Hf O Hf O O O Hf O O O O O O Hf O O O O Hf O O Hf O Hf Hf O O O O Hf O Hf O O O O O Hf O Hf Hf O Hf Hf O Hf O Hf O O O O Nb O O O Nb O O O O O O O O O O Nb Nb Nb O Ca Ca O Nb", "tags": "1001000100101011101011011101100011011110001100100000001011101111101100002221211212211121211222111111121212112122211111221221121112222212212221221111111111111111111111111", "positions_angstrom": [[2.716, 2.469, 9.846], [7.977, 2.748, 6.723], [0.426, 9.484, 7.305], [9.179, 1.569, 11.398], [2.584, 2.646, 5.595], [4.185, 0.449, 6.056], [9.515, 9.741, 5.118], [1.808, 5.653, 9.856], [2.039, 4.202, 7.621], [7.746, 1.691, 7.918], [7.525, 9.15, 13.599], [6.371, 1.012, 7.461], [2.192, 1.052, 9.306], [0.568, 9.525, 5.678], [5.294, 0.12, 13.428], [5.292, 4.932, 9.481], [2.23, 5.469, 11.426], [9.56, 9.828, 8.093], [5.477, 10.381, 10.591], [1.297, 8.131, 5.181], [8.68, 6.057, 9.947], [3.134, 10.295, 9.628], [8.597, 4.931, 5.481], [5.372, 8.017, 12.367], [7.556, 2.209, 9.418], [3.772, 2.979, 10.911], [0.085, 3.268, 6.093], [7.813, 8.06, 11.361], [5.435, 5.908, 10.78], [8.351, 9.051, 7.337], [9.152, 0.88, 7.923], [5.559, 10.349, 6.714], [4.046, 1.745, 11.947], [10.348, 7.287, 11.327], [2.138, 6.81, 7.357], [0.722, 0.977, 9.962], [9.528, 9.252, 9.619], [8.078, 3.957, 11.373], [3.197, 4.214, 11.745], [9.245, 4.48, 8.065], [2.243, 1.184, 7.747], [7.773, 6.522, 7.432], [9.355, 8.519, 11.046], [9.086, 9.686, 13.779], [9.147, 3.828, 6.557], [1.614, 5.299, 5.298], [5.436, 0.749, 12.007], [8.038, 7.598, 5.096], [1.598, 0.23, 5.345], [6.657, 4.666, 8.692], [1.607, 3.85, 6.103], [4.051, 5.562, 8.615], [10.165, 6.702, 6.461], [6.602, 9.758, 5.574], [7.845, 2.416, 10.998], [1.216, 6.734, 6.022], [0.07, 3.622, 10.623], [3.104, 6.798, 11.852], [4.589, 9.582, 9.475], [2.69, 1.112, 6.178], [4.578, 7.192, 11.248], [9.807, 9.553, 12.293], [6.943, 7.916, 12.73], [4.314, 8.082, 9.955], [0.174, 2.062, 11.071], [8.066, 5.465, 8.613], [5.042, 3.44, 10.068], [6.672, 1.763, 11.877], [8.619, 6.443, 6.059], [5.19, 9.317, 7.946], [2.451, 5.576, 8.369], [8.099, 9.102, 5.725], [6.702, 3.405, 21.861], [5.232, 6.906, 23.248], [3.936, 1.659, 23.623], [3.909, 5.156, 15.937], [6.379, 8.655, 23.674], [8.006, 5.186, 20.012], [7.556, 8.492, 16.356], [9.231, 3.407, 21.671], [9.1, 5.42, 13.09], [7.818, 5.155, 22.152], [2.568, 1.658, 22.148], [10.778, -0.096, 17.982], [2.87, 7.206, 17.833], [10.595, 8.511, 19.688], [2.569, 8.657, 22.146], [9.549, 6.742, 19.656], [1.13, 1.655, 23.675], [4.227, -0.09, 19.485], [10.616, 1.717, 19.791], [3.937, 8.66, 23.621], [3.935, 5.161, 23.622], [5.232, -0.095, 23.251], [9.453, 3.396, 19.525], [2.374, 7.328, 14.88], [5.114, 3.517, 15.628], [2.31, -0.225, 13.829], [5.43, 3.963, 18.326], [3.244, 5.208, 19.972], [6.994, 5.166, 18.082], [3.982, 6.907, 21.664], [5.299, 8.705, 19.848], [6.377, 5.155, 23.674], [6.163, 2.024, 16.417], [9.186, 5.158, 23.628], [5.729, 6.762, 18.391], [1.534, 1.564, 18.326], [1.452, 3.408, 21.862], [8.062, 8.688, 19.992], [1.453, 6.908, 21.861], [1.13, 8.657, 23.674], [10.483, 6.907, 23.254], [2.75, 1.592, 20.019], [6.699, 4.965, 16.097], [6.777, 1.625, 18.293], [8.36, 6.874, 18.045], [1.5, 8.804, 18.3], [5.231, 3.405, 23.252], [9.232, -0.093, 21.669], [8.042, 0.002, 18.112], [9.188, 1.659, 23.629], [9.233, 6.906, 21.67], [3.921, 3.346, 19.451], [8.086, 1.656, 20.039], [7.819, 1.657, 22.154], [2.769, 8.649, 19.973], [5.262, 1.68, 19.622], [5.6, -0.238, 17.92], [3.982, -0.093, 21.665], [6.704, -0.093, 21.862], [10.484, -0.094, 23.252], [1.453, -0.093, 21.858], [2.567, 5.159, 22.148], [4.07, 7.028, 19.526], [6.378, 1.656, 23.678], [7.82, 8.657, 22.151], [9.415, -0.06, 19.548], [6.706, 6.906, 21.86], [10.482, 3.406, 23.255], [9.188, 8.659, 23.626], [6.812, 8.669, 18.373], [3.979, 3.407, 21.667], [1.129, 5.157, 23.676], [8.02, 3.363, 18.104], [2.795, -0.093, 18.016], [7.628, 4.905, 14.33], [1.048, 4.934, 15.783], [9.044, 5.769, 15.683], [8.85, 3.38, 14.802], [10.464, 3.391, 15.708], [10.855, 7.572, 17.079], [6.149, 3.849, 13.934], [8.946, 0.465, 14.644], [2.812, 3.022, 17.862], [1.071, 2.083, 15.064], [7.008, 6.613, 13.7], [10.487, 2.862, 17.504], [0.978, 5.355, 12.378], [1.173, 2.013, 12.34], [10.551, 5.089, 19.416], [9.18, 7.518, 16.155], [2.436, 1.492, 13.699], [9.692, 5.205, 11.38], [3.746, 2.427, 14.698], [6.68, 0.141, 15.175], [1.285, 8.091, 13.085], [9.851, 8.403, 14.565], [2.426, 6.165, 16.186]]}, "run_times": ["melt and quench of 2 cells with the learned potential PET-MAD, 64 runs (169 atoms): 3,051 to 6,367 s each on 4 vCPUs (AMD EPYC).", "r²SCAN relaxation, 128 runs (169 atoms): 98 to 828 s each on 16 vCPUs (AMD EPYC, Intel Xeon).", "HSE06 single point, 3 runs (169 atoms): 492 to 898 s each on 16 vCPUs (AMD EPYC, Intel Xeon)."]}